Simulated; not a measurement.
{"formula": "Co1.5Ni0.5MnGa", "space_group": "Fm-3m", "property": "random alloy", "of": {"alloy": "(Co1-xNix)2MnGa", "x": 0.25}, "method": {"name": "r²SCAN on a special quasirandom cell of 64 atoms, at 0 K and without the entropy of mixing", "program": "The DFT code, and icet 4.0 for the arrangement", "known_error": "We have no test on such alloys, and in our tests on eight alloys of two metals, the mixing energy missed the measured or fitted one by 17 meV per atom on average, and by 48 in Cu–Au."}, "notes": ["In our tests on metals, r²SCAN made strong magnets' moments 14% too large on average, and gave moments to many that have no magnetic order, which can also shift a mixing energy.", "The distances are means over each shared site's 8 nearest atoms.", "r²SCAN puts the magnetic metals Cr, Fe and Co too low in energy beside many of their compounds, so one that has been made can seem unstable, most of all where that element is among its competing phases. In our tests, the formation energies of CoSb, Co₂P, Zr₂Co, HfCo₂, FeGe, FeSi and Cr₃Si lay about 0.1 to 0.2 eV per atom above measured ones, but those of Pt's alloys with Cr or Fe (CrPt₃, FePt, FePt₃ and Fe₃Pt) lay about as far below."], "values": {"mixing_energy_meV_per_atom": -35.9, "interaction_parameter_eV_per_shared_site": -0.382, "formation_energy_eV_per_atom": -0.298, "net_spin_moment_μB_per_atom": 1.18, "mean_sizes_of_spin_moments_in_atomic_spheres_μB": {"Co": 1.06, "Ni": 0.5, "Mn": 3.16, "Ga": 0.07}, "density_g_per_cm3": 8.66, "volume_Å3_per_atom": 11.62, "volume_above_vegards_law_percent": 0.4, "mean_nearest_neighbour_distances_Å": {"Co–Mn": 2.46, "Co–Ga": 2.47, "Ni–Mn": 2.49, "Ni–Ga": 2.48}}, "structure": {"cell": {"a": 5.707}, "sites": [[{"Co": 0.75, "Ni": 0.25}, "8c", 0.25, 0.25, 0.25], ["Mn", "4a", 0, 0, 0], ["Ga", "4b", 0.5, 0.5, 0.5]], "relaxed_in": "r²SCAN", "starting_structure": "one between the relaxed Co2MnGa and Ni2MnGa, both begun in the structure of Co2MnGa, which is a calculated one from the Materials Project"}, "ground_state": {"method": "r²SCAN", "program": "dft", "energy_above_hull_meV_per_atom": 0}, "notes_on_the_results": {"notes": ["Among measured and predicted phases the hull is of MnCoNiGa (F-43m), Mn4Co11Ga5 (R-3m) and Mn2CoGa (Cmcm), and lies 35 meV per atom below the end members in this structure, from which the mixing energy is taken. The alloy lies below that hull.", "The mixing energy takes the end members on the cell's own k-points, and would be −36.0 meV per atom with them on their usual meshes. In our tests on small cells of metals, the k-points left errors of up to 4 meV per atom in the mixing energy.", "The cell's spins were started in the ferromagnetic order that was found for Co2MnGa, but any on Ni as they lie in Ni2MnGa. No other start was tried, so a lower state may exist, and a real alloy's spins may be disordered. The mixing energy is taken from each end member's own lowest state, which for Ni2MnGa is ferromagnetic.", "The structure is the supercell's average, in Co2MnGa's symmetry, and the atoms lie up to 0.04 Å from its sites. A learned potential took the relaxation's first steps, and DFT finished it.", "The formation energy is relative to ferromagnetic fcc Co (lower in r²SCAN than its usual form), ferromagnetic fcc Ni, antiferromagnetic δ-Mn (lower in r²SCAN than its usual form) and α-Ga."]}, "run_times": {"this_property": ["r²SCAN single point, 10 runs: from 3 s (4 atoms, 6×6×6 k-mesh, spin-polarised) to 5.2 min (16 atoms, 1,728 k-points, spin-polarised) on 4 vCPUs, summing to 7.9 min.", "r²SCAN relaxation, 7 runs (spin-polarised): from 9 s (4 atoms, 9×9×9 k-mesh, 5 steps) to 44 s (16 atoms, 210 k-points, 7 steps) on 4 vCPUs, summing to 2.9 min.", "r²SCAN relaxation, 2 runs (spin-polarised, 4 steps): 6 s (4 atoms, 17×17×17 k-mesh) and 14 s (8 atoms, 3,456 k-points) on 16 vCPUs (AMD EPYC).", "r²SCAN relaxation (8 atoms, 3,456 k-points, spin-polarised, 4 steps): 4 s on one H100 GPU.", "r²SCAN single point, 3 runs (spin-polarised, light settings): from 18 s (4 atoms, 1,024 k-points) to 2.1 min (8 atoms, 512 k-points) on 4 vCPUs, summing to 3.4 min.", "r²SCAN single point with band energies (4 atoms, 6,912 k-points, bands at 145 k-points, spin-polarised): 27 s on 4 vCPUs (Intel Xeon Platinum 8375C).", "The learned potential PET-OMat, first guess at the structure, which DFT may not use (4 atoms): 7 s on 4 vCPUs (Intel Xeon).", "r²SCAN single point, 9 runs (spin-polarised): from 6 s (4 atoms, 6×6×6 k-mesh) to 36 s (16 atoms, 256 k-points, light settings) on 4 vCPUs (AMD EPYC), summing to 2.1 min.", "r²SCAN single point, 3 runs (spin-polarised): from 8 s (16 atoms, 256 k-points, light settings) to 13 min (64 atoms, 5×5×5 k-mesh) on 16 vCPUs (AMD EPYC), summing to 14 min.", "r²SCAN relaxation (4 atoms, 9×9×9 k-mesh, spin-polarised, 4 steps): 9 s on 4 vCPUs (AMD EPYC).", "r²SCAN relaxation, 4 runs (spin-polarised): from 9 s (4 atoms, 16×16×16 k-mesh, 4 steps) to 7.4 min (64 atoms, 4×4×4 k-mesh, 4 steps) on 16 vCPUs (AMD EPYC), summing to 8.0 min.", "r²SCAN single point with band energies (4 atoms, 16×16×16 k-mesh, bands at 145 k-points, spin-polarised): 14 s on 4 vCPUs (AMD EPYC).", "The learned potential PET-OMat, relaxations of the shaken end members, with the choice of their supercell (64 atoms): 14 s on 4 vCPUs (Intel Xeon).", "icet and the learned potential PET-OMat, search for a special quasirandom structure, and its relaxation to start DFT from (64 atoms): 18 s on 4 vCPUs (Intel Xeon).", "Together these used 7.0 vCPU-hours and 4 s of an H100.", "Its runs, timed or not, include those on its pure end members."]}}